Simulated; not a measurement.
{"formula": "Ga7AlSb8", "space_group": "F-43m", "property": "point defect", "of": {"defect": "Sb on Al's site"}, "method": {"name": "r²SCAN+rVV10 supercell at one k-point, searched from several starting structures in PBEsol, corrected for its size, and set against HSE06's band edges, with the energies of the states that are stable or nearly so from a larger supercell of 128 atoms", "program": "VASP 6.6.1, with our DFT code for the band edges and the permittivity, and pydefect 0.10.1 for the correction", "known_error": "This sort of defect wasn't checked systematically, but donors' levels deeper than 0.1 eV were 0.4 eV from measured ones on average, and anion vacancies' 0.6 eV; formation energies were 0.5 eV off for Schottky and Frenkel pairs, nearly all in halides, and a like calculation of neutral oxygen vacancies was 0.8 eV off; those tests had no larger supercell."}, "notes": ["Charges from +2 to 0 were calculated, in a supercell of 64 atoms whose images lie 12.2 Å apart. There, at one mean-value k-point, away from Γ, VASP relaxed ten defect structures with PBEsol, and then, with r²SCAN+rVV10, the best at each charge that the defect held. A relaxation stops, often at its first step in the second functional, once it is predicted to gain under 4 meV more in the first or 8 meV in the second, and that gain is counted. One that runs out of steps may have up to 50 meV left. The size correction (after Kumagai and Oba) uses a static permittivity of 15.6.", "Only the nearest neighbours are listed, so longer bonds may be left out.", "The remaining notes are on the crystal's structure and ground state.", "Without spin–orbit coupling, a narrow gap in r²SCAN+rVV10 of a compound of Sb, Te, Hg or Tl can be too wide as well as too narrow.", "With spin–orbit coupling a gap in r²SCAN+rVV10 is usually too narrow, so it needn't be nearer the real one than the gap without."], "caution": "Some of these results are doubtful; see the notes after them.", "structure": {"cell": {"a": 12.222}, "sites": [["Ga", "4a", 0, 0, 0], ["Ga", "24g", 0.0002, 0.25, 0.25], ["Al", "4b", 0.5, 0.5, 0.5], ["Sb", "16e", 0.3746, 0.3746, 0.3746], ["Sb", "16e", 0.875, 0.875, 0.875]], "relaxed_in": "r²SCAN+rVV10", "starting_structure": "an ordered model of a disordered alloy, made by putting other elements into a structure from the Materials Project or the Crystallography Open Database and relaxing it with the learned potential PET-OMat"}, "values": {"host_band_gap_eV": 0.93, "stable_charges": [2, 1, 0], "further_charges_may_be_stable": true, "transition_levels": [{"charges": "+2/+1", "above_valence_band_eV": 0.34, "below_conduction_band_eV": 0.58}, {"charges": "+1/0", "above_valence_band_eV": 0.74, "below_conduction_band_eV": 0.19}], "formation_energy_with_fermi_level_at_valence_band_top_eV": {"+2": 0.73, "+1": 1.07, "0": 1.81}, "formation_energy_with_fermi_level_in_mid_gap_eV": 1.53, "growth_for_these_energies": {"favours_the_defect": "most", "chemical_potentials_from_elements_at_0_K_eV": {"Sb": 0.0, "Al": -0.47}, "in_equilibrium_with": ["elemental Sb", "solid AlSb from the Materials Project"]}, "opposite_growth": {"chemical_potentials_from_elements_at_0_K_eV": {"Sb": -0.41, "Al": -0.06}, "in_equilibrium_with": ["elemental Ga", "solid AlSb from the Materials Project", "solid GaSb from the Materials Project"], "adds_to_formation_energy_eV": 0.83}, "unpaired_electrons": {"+2": 0, "+1": 1, "0": 0}, "capture_of_a_carrier": {"charge_before": 2, "captures": "electron", "zero_phonon_line_eV": 0.58, "relaxation_energy_eV": 0.1, "mean_phonon_energy_meV": 17, "huang_rhys_factor": 6.0, "classical_barrier_to_nonradiative_capture_eV": 0.6, "emission_peak_if_radiative_eV": 0.49, "emission_width_at_300_K_eV": 0.17}}, "ground_state": {"method": "r²SCAN+rVV10", "program": "our DFT code", "energy_above_hull_meV_per_atom": 1, "magnetic_order": "none"}, "notes_on_the_results": {"notes": ["Aligned by the mean electrostatic potential, HSE06's valence-band top lies 0.15 eV below r²SCAN+rVV10's, and its conduction-band bottom 0.22 eV above r²SCAN+rVV10's, whose gap is 0.56 eV with the supercell's settings. These values leave out spin–orbit coupling, which narrows the ground state's gap by 0.21 eV. Unless it is said below, a deep level stays put while those edges move, so its depth changes by that edge's shift.", "With r²SCAN+rVV10, VASP also relaxed the states that are stable or nearly so in a larger supercell, of 128 atoms whose images lie 17.3 Å apart, and corrected them likewise. That changed their energies by +0.02 eV at +2, +0.06 eV at +1 and +0.24 eV at 0. The results include those changes, while the structures, the relaxation that follows a capture and any other state's energy are the first cell's. Counting from the valence-band top, the first cell alone gave (+2/+1) at 0.31 eV; (+1/0) at 0.56 eV. A still larger cell might move (+1/0) by up to as much again, either way.", "At a charge of +2, it has 4 Sb at 2.84 Å, where Al had 4 Sb at 2.65 Å. At a charge of +1, with one unpaired electron and 63% of the atoms' spin on four Sb, it has 4 Sb at 2.86 Å, where Al had 4 Sb at 2.65 Å. At a charge of 0, it has 4 Sb at 2.88 Å, where Al had 4 Sb at 2.65 Å, and lies 0.4 Å off the site.", "These energies put the crystal 1 meV per atom above its competing phases of other formulas, which is within the functional's error, so it is taken as level with them, which narrows the chemical potentials' range or fixes them.", "At a charge of +2 the defect can capture an electron from the conduction-band bottom, which frees 0.58 eV. The atoms then move, by 2.5 amu^½ Å in mass-weighted distance, and give 0.10 eV to phonons, so the emission peaks at 0.49 eV. By the forces that set off that motion, the phonons' mean energy is 17 meV, and so the Huang–Rhys factor is 6.0. That makes the band 0.10 eV wide at half its height in the cold, and 0.17 eV at 300 K. The two states' parabolas cross 0.60 eV up, which is the classical barrier to capture without light. Any error in HSE06's gap passes into these energies. Stiff modes rule the phonons' mean energy, so the Huang–Rhys factor is a lower bound. In our tests in GaN, this method's emission peaks were 0.15 to 0.9 eV too low.", "No run was made at a negative charge, since the search stops where PBEsol shows no level of the defect's own for more electrons, so such a state isn't ruled out. Not every starting structure settled in the search for a distortion that traps an electron at a charge of +2, so a lower state at a charge of +1 may have been missed."]}, "run_times": {"this_property": ["Our DFT code, r²SCAN single point, 2 runs (16 atoms): 11 s (3×3×3 k-mesh) and 19 s (5×5×5 k-mesh) on 4 vCPUs (AMD EPYC).", "Our DFT code, r²SCAN single point with band energies (16 atoms, 4×4×4 k-mesh, bands at 32 k-points): 13 s on 16 vCPUs (AMD EPYC).", "Our DFT code, r²SCAN single point with band energies, 3 runs (16 atoms, 4×4×4 k-mesh): from 15 s (bands at 4 k-points) to 25 s (bands at 11 k-points) on 4 vCPUs (AMD EPYC), summing to 61 s.", "Our DFT code, HSE06 single point with band energies (16 atoms, 4×4×4 k-mesh, bands at 1 k-point): 1.8 min on 16 vCPUs (AMD EPYC).", "Our DFT code, r²SCAN DFPT Γ-point phonons, permittivity and Born charges with their ground state (16 atoms, 5×5×5 k-mesh, further k-points of its own for the field's response): 2.7 min on 16 vCPUs (AMD EPYC).", "pydefect, finite-size charge corrections, 12 runs: 2 to 4 s each on 4 vCPUs (Intel Xeon), summing to 32 s.", "Its runs, timed or not, include those on the perfect crystal, and any on an element, but not those behind its hull of competing phases."]}}